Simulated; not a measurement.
{"formula": "CuIn3Se5", "space_group": "P1", "property": "refractive index and optical absorption", "method": {"name": "r²SCAN+rVV10 by independent particles, moved to HSE06's gap, without excitons, local fields, phonons or spin–orbit coupling", "program": "dft", "known_error": "In our tests on 54 crystals with direct gaps over 1.2 eV, it missed the refractive index measured below the gap by 3% on average, while Abbe numbers were about a quarter too high, and absorption near the edge was often only half the measured."}, "notes": ["The onsets share the error of HSE06's gap. In our tests on 80 compounds of Cu or Ag, HSE06 missed the measured gap by 0.35 eV on average, and was usually too narrow.", "The remaining notes are on the crystal's structure and ground state.", "r²SCAN+rVV10 puts Cu's and Ag's filled d levels too high, so such a compound's gap is typically 0.6 to 1.1 eV too narrow, and can close."], "caution": "Some of these results are doubtful; see the notes after them.", "structure": {"cell": {"a": 5.736, "b": 7.06, "c": 7.08, "alpha": 80.2, "beta": 66.19, "gamma": 66.24}, "sites": [["Cu", "1a", 0, 0, 0], ["In", "1a", 0.4312, 0.3665, 0.8015], ["In", "1a", 0.6547, 0.5809, 0.1975], ["In", "1a", 0.8395, 0.8003, 0.5813], ["Se", "1a", 0.0921, 0.2536, 0.1195], ["Se", "1a", 0.2747, 0.4571, 0.484], ["Se", "1a", 0.4509, 0.7052, 0.9007], ["Se", "1a", 0.6509, 0.9188, 0.2889], ["Se", "1a", 0.9229, 0.0933, 0.683]], "relaxed_in": "r²SCAN+rVV10", "starting_structure": "a calculated one from the Materials Project"}, "values": {"refractive_index_at_long_wavelengths": 2.8, "electronic_permittivity": 7.84, "refractive_index_at_589_nm": 3.07, "refractive_index_at_589_nm_by_polarisation": {"at 34° from c": 3.0, "at 10° from a": 3.07, "nearly perpendicular to the ac plane": 3.14}, "birefringence_at_long_wavelengths": 0.066, "birefringence_at_589_nm": 0.145, "abbe_number": null, "onset_of_direct_absorption_at_1_per_μm_eV": 1.25, "onset_above_band_gap_eV": 0.07, "onset_of_direct_absorption_at_10_per_μm_eV": 2.42, "direct_absorption_at_589_nm_per_μm": 6.9, "efficiency_of_an_ideal_solar_cell_0.5_μm_thick_by_direct_absorption_percent": 30.8}, "ground_state": {"method": "r²SCAN+rVV10", "program": "dft", "energy_above_hull_meV_per_atom": 4, "magnetic_order": "none"}, "notes_on_the_results": {"notes": ["Every transition is moved up by 0.63 eV, which makes the least direct gap 1.19 eV, as in HSE06. That is also its band gap.", "The transition across r²SCAN+rVV10's least direct gap, at Γ, is allowed: its Kane energy 2|p|²/m is 1.66 eV, as a mean over polarisations. Another strong transition lies only 0.07 eV higher, and isn't counted.", "Some polarisation reaches 1 per μm at 1.20 eV, and at 1.43 eV all of them do, a spread of 0.23 eV. The first polarisation lies at 30° from c and the last at 39° from b, 87° apart.", "Up to 8 eV, the mean ε₂, smoothed, has peaks of 6.1 at 2.8 eV and 10 at 6.0 eV.", "Light of 589 nm lies above the direct gap, so the index there is the real part of a complex one, which we haven't tested and which can change fast with the wavelength. The mean index rises by 0.3250 from 656 to 486 nm, for an Abbe number of 6.4, which doesn't count, since the crystal absorbs at or near those wavelengths.", "Sunlight (AM1.5G) offers 40.7 mA/cm² above the band gap of 1.19 eV, of which a film 500 nm thick on a mirror, with no reflection at its front, absorbs 37.6. With only the radiative loss of a perfect absorber with that gap, a film's efficiency would be 30.8%. That is as uncertain as the absorption near the edge.", "The shift exceeds the gap that it corrects, so the strength of the absorption near the edge is uncertain."]}, "run_times": {"this_property": ["HSE06 single point with band energies (9 atoms, 80 k-points, bands at 4 k-points): 70 s on 16 vCPUs (Intel Xeon 6975P-C).", "r²SCAN+rVV10 single point with independent-particle optics, 2 runs (9 atoms, 150 k-points): 27 s (1 k-point for the optics, 15 empty bands) and 6.0 min (44 empty bands) on 16 vCPUs (AMD EPYC).", "Together these used 2.0 vCPU-hours."]}}